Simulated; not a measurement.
{"formula": "Cs2Ba3Cu2Sb2S10", "space_group": "C2/m", "property": "point defect", "of": {"defect": "Cu vacancy"}, "method": {"name": "HSE06 supercell at one k-point, with the atoms held where r²SCAN+rVV10 left them after a search in PBEsol, and corrected for its size", "program": "VASP 6.6.1, with our DFT code for the band gap and the permittivities, and pydefect 0.10.1 for the correction"}, "notes": ["Charges from +1 to −3 were calculated, in a supercell of 57 atoms whose images lie 9.9 Å apart. There, at one mean-value k-point, away from Γ, VASP relaxed 15 defect structures with PBEsol, and then, with r²SCAN+rVV10, the best at each charge that the defect held. A relaxation stops, often at its first step in the second functional, once it is predicted to gain under 4 meV more in the first or 8 meV in the second, and that gain is counted. One that runs out of steps may have up to 50 meV left. The size correction (after Kumagai and Oba) uses a static permittivity of 10.0 to 14.6 by axis.", "VASP then ran HSE06 on four of the defect's structures and on the perfect cell, with the atoms held. Those are the states that were stable in r²SCAN or might become so, and the hybrid hasn't tested any other charge. The valence-band top is the perfect cell's highest level, moved by r²SCAN's step from its k-point to the true top, and the gap of 2.4 eV is HSE06's by our DFT code. These values leave out spin–orbit coupling, which hardly changes the ground state's gap.", "The remaining notes are on the crystal's structure and ground state.", "r²SCAN+rVV10 puts Cu's and Ag's filled d levels too high, so such a compound's gap is typically 0.6 to 1.1 eV too narrow, and can close."], "caution": "Some of these results are doubtful; see the notes after them.", "structure": {"cell": {"a": 16.109, "b": 7.41, "c": 9.362, "beta": 116.67}, "sites": [["Cs", "4i", 0.2888, 0, 0.0665], ["Ba", "2a", 0, 0, 0], ["Ba", "4i", 0.1655, 0, 0.5117], ["Cu", "4h", 0, 0.2923, 0.5], ["Sb", "4i", 0.4336, 0, 0.7772], ["S", "4i", 0.3844, 0, 0.4906], ["S", "8j", 0.063, 0.1448, 0.7359], ["S", "8j", 0.1677, 0.2554, 0.2267]], "relaxed_in": "r²SCAN+rVV10", "starting_structure": "a calculated one from the Open Quantum Materials Database"}, "values": {"host_band_gap_eV": 2.41, "stable_charges": null, "transition_levels": [{"charges": "+1/-1", "above_valence_band_eV": null, "below_conduction_band_eV": null}, {"charges": "-1/-3", "above_valence_band_eV": null, "below_conduction_band_eV": null}]}, "ground_state": {"method": "r²SCAN+rVV10", "program": "our DFT code", "energy_above_hull_meV_per_atom": 0, "magnetic_order": "none"}, "notes_on_the_results": {"notes": ["From another starting structure this defect rearranged the whole cell, so a lower form exists, its energies are upper limits, and its levels may be wrong.", "The study in r²SCAN has these doubts. At a charge of −3, but for the move of the conduction-band bottom to HSE06's, electrons are bound hardly more deeply than in the perfect crystal, if at all, and may lie on the host. So that charge isn't counted. Whether a charge more positive than 0 is stable isn't known, since that turns on an energy that this method can't give. Whether a charge more negative than −1 is stable isn't known, since that turns on an energy that this method can't give. The hybrid ran only on its structures, so a level beside a charge of −3 isn't settled here either.", "As the Fermi level rises through the gap, the defect's charge seems to go from +1 to −1, then −3. (+1/−1) isn't settled: at a charge of 0, its hole might trap itself in so polar a crystal, and no distortion that would trap it was calculated. Whatever that state's energy, the charges +1 and −1 cross 0.22 eV above the valence-band top and 2.19 eV below the conduction-band bottom, so the acceptor level is at least that deep. The charge of +1 may not be stable at all, since the state at a charge of 0 may lie lower. (−1/−3) isn't settled, and came out 2.03 eV above the valence-band top and 0.38 eV below the conduction-band bottom. It takes more than one electron at once, but there the charge −2 lies 0.02 eV higher, so near that a negative U isn't shown.", "Counting from the valence-band top, the study from r²SCAN+rVV10's energies, in the same gap, has (+1/0) not settled; (0/−1) not settled; (−1/−3) at 1.68 eV. Not all of that study's levels are settled.", "At a charge of −1, its 4 nearest S (at first 2.26 to 2.39 Å away) move about 0.1 Å outwards. At a charge of −3, its 4 nearest S (at first 2.26 to 2.39 Å away) move by up to 0.2 Å outwards. At a charge of +1, its 4 nearest S (at first 2.26 to 2.39 Å away) move by up to 0.1 Å outwards and 0.7 Å inwards, and two S have formed a bond of 2.16 Å.", "Not every starting structure settled in the search for a distortion that traps a hole at a charge of −3, so a lower state at a charge of −2 may have been missed.", "HSE06 often makes so wide a gap too narrow, by a few tenths of an eV or, in the widest, by over 2 eV, so levels may lie further from one edge or both than is given, and one just inside the true gap may be missed.", "The remark that a lower form exists rests on a run at a charge of −4, beyond the charges that were calculated here. So a further charge may be stable, but that doesn't show a lower form at any of these."], "on_the_method": {"known_error": "This sort of defect wasn't checked systematically, but donors' levels deeper than 0.1 eV were 0.3 eV from measured ones on average, and anion vacancies' 0.5 eV."}}, "run_times": {"this_property": ["Our DFT code, r²SCAN single point (19 atoms, 3×3×3 k-mesh): 12 s on 4 vCPUs (AMD EPYC).", "Our DFT code, r²SCAN single point (19 atoms, 100 k-points): 11 s on 16 vCPUs (AMD EPYC).", "Our DFT code, r²SCAN single point with band energies, 3 runs (19 atoms, 3×3×3 k-mesh): from 11 s (bands at 17 k-points) to 16 s (bands at 68 k-points) on 16 vCPUs (AMD EPYC), summing to 41 s.", "Our DFT code, HSE06 single point with band energies (19 atoms, 3×3×3 k-mesh, bands at 3 k-points): 3.1 min on 16 vCPUs (AMD EPYC).", "Our DFT code, r²SCAN single point with band energies (19 atoms, 36 k-points, bands at 4 k-points): 32 s on 4 vCPUs (Intel Xeon).", "Our DFT code, r²SCAN DFPT Γ-point phonons, permittivity and Born charges with their ground state (19 atoms, 36 k-points, further k-points of its own for the field's response): 64 s on 16 vCPUs (AMD EPYC).", "pydefect, finite-size charge corrections, 37 runs: 1 to 4 s each on 4 vCPUs (AMD EPYC), summing to 85 s.", "Its runs, timed or not, include those on the perfect crystal, and the semilocal search for the defect's structures."]}}